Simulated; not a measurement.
{"formula": "C18H18ClNO", "space_group": "P-1", "property": "refractive index and optical absorption", "method": {"name": "r²SCAN+rVV10 by independent particles, moved to HSE06's gap, without excitons, local fields, phonons or spin–orbit coupling", "program": "dft", "known_error": "In our tests on three crystals of molecules or rare-gas atoms the refractive index was 6 to 9% too high, partly because their relaxed cells are denser than the measured ones."}, "notes": ["Local fields, which are strong in a molecule or a molecular ion, would lower the index most along its bonds, and can halve the birefringence, though they hardly changed a carbonate's.", "The onsets rest on HSE06's gap, which is too narrow in such crystals, and leave out excitons, which lower a real edge and so take back much of that error, or reverse it. In our two tests, that gap lay 0.3 and 0.4 eV above the measured edge of absorption.", "Coordinates of k are in the reciprocal axes of the conventional cell.", "The remaining notes are on the crystal's structure and ground state.", "In a crystal of molecules, the gap in r²SCAN+rVV10 was typically 35 to 45% narrower than by G₀W₀ in our tests."], "values": {"refractive_index_at_long_wavelengths": 1.79, "electronic_permittivity": 3.21, "refractive_index_at_589_nm": 1.85, "refractive_index_at_589_nm_by_polarisation": {"at 16° from b": 1.69, "at 46° from a": 1.83, "at 37° from c": 2.01}, "birefringence_at_long_wavelengths": 0.255, "birefringence_at_589_nm": 0.318, "abbe_number": 18, "onset_of_direct_absorption_at_1_per_μm_eV": 3.89, "onset_above_band_gap_eV": 0.05, "onset_of_direct_absorption_at_10_per_μm_eV": 3.95, "direct_absorption_at_589_nm_per_μm": 0, "efficiency_of_an_ideal_solar_cell_0.5_μm_thick_by_direct_absorption_percent": 0.1}, "structure": {"cell": {"a": 5.7, "b": 10.126, "c": 13.181, "alpha": 77.56, "beta": 86.25, "gamma": 77.4}, "sites": [["C", "2i", 0.0112, 0.2219, 0.4021], ["C", "2i", 0.0311, 0.8647, 0.6715], ["C", "2i", 0.069, 0.0832, 0.1515], ["C", "2i", 0.1246, 0.143, 0.2305], ["C", "2i", 0.1822, 0.1657, 0.4784], ["C", "2i", 0.204, 0.0893, 0.0596], ["C", "2i", 0.2377, 0.5538, 0.7858], ["C", "2i", 0.2367, 0.2373, 0.5527], ["C", "2i", 0.2952, 0.5775, 0.6799], ["C", "2i", 0.2992, 0.5513, 0.2826], ["C", "2i", 0.3198, 0.2077, 0.2159], ["C", "2i", 0.3539, 0.1831, 0.7405], ["C", "2i", 0.3597, 0.5719, 0.1773], ["C", "2i", 0.3963, 0.1559, 0.045], ["C", "2i", 0.4105, 0.4792, 0.8577], ["C", "2i", 0.4292, 0.1622, 0.631], ["C", "2i", 0.4542, 0.2143, 0.1236], ["C", "2i", 0.4733, 0.4764, 0.3538], ["H", "2i", -0.001, 0.9723, 0.6287], ["H", "2i", 0.0841, 0.9662, 0.8385], ["H", "2i", 0.0565, 0.5912, 0.8123], ["H", "2i", 0.0822, 0.5995, 0.5496], ["H", "2i", 0.1196, 0.5923, 0.3094], ["H", "2i", 0.1587, 0.0431, -0.0014], ["H", "2i", 0.2202, 0.8371, 0.6935], ["H", "2i", 0.1857, 0.1492, 0.7643], ["H", "2i", 0.2759, 0.0597, 0.4819], ["H", "2i", 0.3236, 0.2919, 0.7441], ["H", "2i", 0.3647, 0.2557, 0.2761], ["H", "2i", 0.3648, 0.4596, 0.9398], ["H", "2i", 0.408, 0.7968, 0.3935], ["H", "2i", 0.3963, 0.7337, 0.8873], ["H", "2i", 0.4266, 0.4578, 0.4359], ["H", "2i", 0.4743, 0.0522, 0.629], ["H", "2i", 0.4994, 0.1628, 0.9727], ["H", "2i", 0.4917, 0.1242, 0.796], ["O", "2i", 0.1321, 0.3588, 0.5559], ["N", "2i", 0.1198, 0.6492, 0.6051], ["Cl", "2i", 0.1436, 0.6657, 0.0872]], "relaxed_in": "r²SCAN+rVV10", "starting_structure": "a measured one from the Crystallography Open Database"}, "ground_state": {"method": "r²SCAN+rVV10", "program": "dft", "energy_above_hull_meV_per_atom": 192, "magnetic_order": "none"}, "notes_on_the_results": {"notes": ["Every transition is moved up by 0.78 eV, which makes the least direct gap 3.86 eV, as in HSE06. The band gap in HSE06 is 3.84 eV, and without phonons nothing is absorbed between the two.", "The transition across r²SCAN+rVV10's least direct gap, at the zone-boundary point k = (0, 0, 0.5), is forbidden or nearly so: its Kane energy 2|p|²/m is under 0.01 eV. The first transition at that point whose mean Kane energy is 1 eV or more lies 0.12 eV higher. But absorption is strong just above that gap, so the transition across the least direct gap doesn't describe the edge.", "Some polarisation reaches 1 per μm at 3.87 eV, and at 4.77 eV all of them do, a spread of 0.91 eV. The first polarisation lies at 46° from c and the last at 38° from a, 65° apart. In between, the strongest absorption falls back to 1.4 per μm, at 4.32 eV.", "Up to 11 eV, the mean ε₂, smoothed by 0.1 eV, has peaks of 4.4 at 4.1 eV, 4.7 at 6.1 eV and 0.92 at 7.6 eV."]}, "run_times": {"this_property": ["HSE06 single point with band energies (78 atoms, 12 k-points, bands at 4 k-points): 68 s on 32 vCPUs (Intel Xeon).", "r²SCAN+rVV10 single point with independent-particle optics (78 atoms, 30 k-points, 289 bands, k·p interpolation between the k-points): 2.6 min on 16 vCPUs (Intel Xeon).", "r²SCAN+rVV10 single point with independent-particle optics (78 atoms, 30 k-points, 1 k-point for the optics, 107 empty bands): 79 s on 16 vCPUs (Intel Xeon).", "Together these used 99 vCPU-minutes."]}}